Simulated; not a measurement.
{"material": "amorphous SiO₂/largely crystalline HfO₂ with an oxide layer of 50% Be and 50% Ge", "family": "dipole layers between amorphous silica and largely crystalline hafnia", "design": {"dopant": "Be", "codopant": "Ge", "share": 50}, "added_cations_1e14_per_cm2": {"Be": 3.63, "Ge": 3.63}, "method": "Learned potentials made this structure. NEP89 quenched the two films, and PET-MAD relaxed them, and then, with every mass set to 25 u, melted the middle of the stack at 5000 K, held it at 3200 K for 4.5 ps, cooled it to 1400 K in 9 ps and then to 100 K, and relaxed it. r²SCAN at 500 eV (PAW, Γ point, dipole correction) then relaxed it for up to 12 steps, towards 0.12 eV/Å. Atoms tagged 0 stayed where the potentials put them, and those tagged 2 moved as one body. The undoped stacks' and crystalline oxides' values were calculated beforehand in the DFT code, with the same PAW files. A threshold shift is the vacuum step of a blank, which is the same stack with a layer of HfO₂, less this stack's.", "check_against_measurements": "This method missed its check: for six elements, differences between mean shifts were 0.32 V off, where 0.25 was allowed and predicting no change gives 0.44. That supports a large change's direction, and not its size. The other quantities are unchecked. No measured shift was compared for Be. No measured shift was compared for Ge.", "limits": "There is no silicon channel, gate metal or fixed charge, and the layer was put at the interface by hand. The potentials have no explicit long-range electrostatics. PET-MAD's energies favour large dipoles more than r²SCAN's do, so it probably exaggerates differences between layers. The slab's free faces can set its gap. The melt's height is fixed by an assumed volume for each oxide, which the added thickness mostly repeats.", "note": "This is one small glass. Its step scatters from glass to glass by 0.6 to 1.2 V, depending on the layer, so only the mean of many is a prediction. A state's shares are as the DFT code divides it among the atoms, and another division would give other shares.", "zero_of_the_shifts": "The blank only adds HfO₂ to HfO₂, which should shift nothing, yet its vacuum step lies 0.26 ± 0.05 V from that of the stack with no layer, for an unknown cause. So the zero of these shifts is unsure by about that much, and those from the blank were mostly more negative than the measured ones.", "threshold_shift_of_all_cells_V": {"mean": 0.158, "standard_error": 0.072, "cells": 126, "mean_from_the_stack_with_no_layer": 0.423}, "r2SCAN": {"vacuum_step_hafnia_less_silica_eV": -1.742, "slab_gap_eV": 4.463, "highest_filled_state_shares": {"O": 0.95, "Si": 0.03, "Hf": 0.0, "Ge": 0.0, "Be": 0.01}, "lowest_empty_state_shares": {"O": 0.54, "Si": 0.06, "Hf": 0.23, "Ge": 0.17, "Be": 0.01}, "threshold_shift_V": 0.377, "largest_force_left_eV_per_angstrom": 0.086, "dopants": {"Be": {"effective_coordination_number": 3.32, "oxygen_bond_angstrom": 1.597, "share_of_its_oxygens_on_Si": 0.38, "share_of_its_oxygens_on_Hf": 0.62}, "Ge": {"effective_coordination_number": 3.94, "oxygen_bond_angstrom": 1.746, "share_of_its_oxygens_on_Si": 0.64, "share_of_its_oxygens_on_Hf": 0.21}}, "Si_O_Si_bridges": 39, "oxygens_on_one_Si": 18, "O_O_bonds": 0}, "structure_from_the_learned_potentials": {"cell_angstrom": [10.5, 10.5, 28.0], "elements": "O O O O O Si Si O Si Si Si Si O O O O O O Si O O O Si O Si Si O Si Si O O O O O O Si O O O O Si O O O O Si Si Si O O O Si Si Si O O O O O O O Si O O O Si O O Si Si O O Hf O O O Hf Hf O O O O Hf O O Hf O O Hf O Hf O O O Hf O O O O O Hf Hf O O O O O O O Hf O O O O O O O Hf Hf Hf Hf O O O O O Hf O O Hf Hf O O Hf Hf O O Hf Hf O Hf Hf O O Ge O O O Be O Be O O O Be Ge Ge Ge O O O Be O O", "tags": "00011101110100101100001110110011101000110001010010101100001001111000111112211211212111211122221112222112222221121112112221112222221211211211122111111111111111111111", "positions_angstrom": [[0.65, 7.372, 8.472], [7.923, 1.244, 8.7], [8.606, 9.774, 5.688], [7.416, 8.591, 16.0], [2.65, 0.728, 11.146], [6.559, 6.704, 9.72], [7.054, 9.508, 6.13], [6.363, 8.255, 9.967], [7.885, 2.874, 9.063], [1.884, 6.241, 12.484], [3.577, 5.791, 7.062], [3.808, 7.006, 14.33], [9.646, 9.429, 7.995], [1.666, 3.479, 5.136], [9.297, 8.326, 10.392], [0.365, 2.667, 7.234], [8.88, 5.101, 12.718], [4.089, 3.84, 10.463], [6.63, 6.561, 6.866], [2.725, 1.775, 6.757], [2.504, 6.864, 6.463], [7.392, 6.573, 8.31], [0.706, 0.068, 15.846], [0.048, 1.062, 11.025], [5.514, 3.196, 10.914], [6.426, 0.661, 8.438], [5.592, 0.247, 9.748], [7.971, 4.63, 11.452], [10.016, 9.482, 6.427], [9.395, 3.806, 5.363], [8.646, 3.599, 10.334], [7.571, 6.028, 10.753], [5.062, 9.294, 11.93], [0.58, 0.2, 6.244], [6.536, 3.995, 11.901], [1.262, 1.297, 7.247], [8.175, 3.65, 7.676], [7.003, 2.709, 5.436], [5.158, 1.857, 11.742], [2.49, 5.726, 11.076], [0.353, 3.848, 6.087], [1.536, 0.612, 8.675], [5.041, 6.431, 7.154], [7.51, 10.076, 11.437], [3.737, 4.37, 6.317], [9.548, 6.493, 13.281], [5.783, 1.675, 5.746], [3.136, 2.977, 5.752], [6.312, 3.018, 9.516], [4.432, 2.27, 5.019], [1.897, 10.01, 14.957], [7.929, 3.869, 6.089], [3.617, 5.316, 9.968], [1.298, 0.386, 10.294], [6.676, 9.743, 7.703], [6.801, 7.912, 5.96], [5.627, 1.62, 7.38], [6.175, 0.134, 5.304], [2.961, 7.347, 12.99], [0.434, 5.36, 6.704], [0.163, 8.031, 6.01], [10.413, 8.612, 9.232], [1.08, 9.274, 10.168], [5.044, 6.107, 9.891], [8.557, 7.772, 13.042], [0.928, 6.899, 6.916], [2.892, 5.455, 8.494], [7.207, 5.324, 5.979], [6.131, 9.606, 10.754], [9.443, 2.631, 14.81], [9.554, 2.431, 13.242], [1.738, 5.167, 13.797], [10.4, 7.54, 17.205], [1.553, 0.039, 20.968], [10.297, 8.144, 22.979], [6.797, 9.157, 18.837], [8.521, 10.325, 18.918], [3.3, 1.456, 21.452], [8.571, 6.723, 17.454], [5.29, 2.956, 17.452], [6.802, 0.086, 22.923], [10.258, 0.955, 19.362], [10.298, 6.704, 21.455], [4.623, 8.408, 17.649], [4.373, 5.465, 14.194], [8.521, 5.288, 18.895], [5.049, 7.819, 21.165], [9.996, 6.388, 14.842], [1.401, 10.164, 18.959], [0.379, 6.777, 12.348], [5.05, 9.292, 22.554], [8.561, 5.29, 20.969], [3.3, 0.086, 22.925], [8.546, 7.816, 21.167], [3.301, 9.189, 16.125], [10.122, 8.961, 18.707], [6.875, 1.225, 19.225], [6.796, 8.145, 22.981], [5.049, 2.57, 21.162], [6.801, 5.335, 22.924], [5.05, 4.042, 22.552], [3.247, 2.371, 17.531], [9.524, 10.249, 13.12], [10.302, 5.335, 22.929], [3.3, 5.337, 22.926], [3.3, 8.146, 22.979], [8.561, 0.039, 20.969], [1.552, 5.289, 20.97], [10.302, 0.084, 22.926], [8.302, 10.119, 15.244], [10.415, 6.206, 19.251], [8.55, 2.567, 21.166], [3.23, 6.508, 19.186], [1.917, 8.519, 17.58], [8.097, 0.578, 17.072], [1.549, 7.817, 21.168], [1.27, 3.335, 17.937], [1.713, 5.132, 18.766], [3.298, 6.706, 21.454], [6.797, 6.706, 21.455], [1.55, 9.292, 22.554], [1.471, 0.679, 17.168], [6.99, 3.927, 19.022], [3.252, 1.218, 19.289], [5.054, 0.043, 20.968], [10.302, 2.895, 22.976], [8.55, 9.29, 22.554], [6.798, 2.896, 22.978], [1.553, 2.567, 21.165], [1.552, 4.041, 22.554], [6.579, 7.57, 17.497], [3.302, 2.895, 22.978], [6.79, 6.448, 19.341], [5.235, 4.851, 18.743], [6.799, 1.457, 21.453], [3.423, 3.972, 18.846], [6.728, 10.494, 14.137], [8.553, 4.041, 22.553], [4.904, 10.192, 18.867], [5.587, 5.884, 17.132], [7.265, 2.503, 17.508], [10.301, 1.454, 21.452], [5.051, 5.292, 20.968], [3.032, 3.316, 15.749], [8.892, 9.11, 11.918], [10.166, 9.277, 16.034], [9.103, 3.64, 17.842], [2.961, 7.238, 15.653], [3.276, 7.941, 18.558], [2.944, 3.004, 12.955], [0.437, 5.273, 15.402], [3.982, 0.499, 13.785], [7.992, 2.661, 15.532], [10.44, 3.735, 15.544], [10.478, 3.483, 17.137], [3.579, 1.492, 12.384], [5.269, 9.84, 13.555], [3.148, 4.141, 14.265], [3.247, 9.202, 19.507], [10.097, 1.15, 15.362], [4.758, 8.424, 14.568], [9.893, 1.184, 12.41], [0.941, 5.803, 16.905], [4.204, 0.385, 17.043]]}, "structure_after_r2SCAN": {"cell_angstrom": [10.5, 10.5, 28.0], "elements": "O O O O O Si Si O Si Si Si Si O O O O O O Si O O O Si O Si Si O Si Si O O O O O O Si O O O O Si O O O O Si Si Si O O O Si Si Si O O O O O O O Si O O O Si O O Si Si O O Hf O O O Hf Hf O O O O Hf O O Hf O O Hf O Hf O O O Hf O O O O O Hf Hf O O O O O O O Hf O O O O O O O Hf Hf Hf Hf O O O O O Hf O O Hf Hf O O Hf Hf O O Hf Hf O Hf Hf O O Ge O O O Be O Be O O O Be Ge Ge Ge O O O Be O O", "tags": "00011101110100101100001110110011101000110001010010101100001001111000111112211211212111211122221112222112222221121112112221112222221211211211122111111111111111111111", "positions_angstrom": [[0.65, 7.372, 8.472], [7.923, 1.244, 8.7], [8.606, 9.774, 5.688], [7.387, 8.306, 15.773], [2.606, 0.631, 11.13], [6.505, 6.655, 9.699], [7.054, 9.508, 6.13], [6.181, 8.192, 9.885], [7.87, 2.871, 9.053], [1.783, 6.123, 12.403], [3.577, 5.791, 7.062], [3.767, 6.886, 14.132], [9.646, 9.429, 7.995], [1.666, 3.479, 5.136], [9.226, 8.205, 10.313], [0.365, 2.667, 7.234], [8.761, 5.049, 12.738], [4.032, 3.723, 10.392], [6.63, 6.561, 6.866], [2.725, 1.775, 6.757], [2.504, 6.864, 6.463], [7.392, 6.573, 8.31], [0.666, -0.187, 15.528], [0.002, 1.1, 10.904], [5.467, 3.133, 10.872], [6.426, 0.661, 8.438], [5.54, 0.239, 9.706], [7.887, 4.604, 11.441], [10.016, 9.482, 6.427], [9.395, 3.806, 5.363], [8.602, 3.608, 10.328], [7.514, 6.029, 10.772], [4.925, 9.286, 11.839], [0.58, 0.2, 6.244], [6.452, 3.966, 11.865], [1.262, 1.297, 7.247], [8.175, 3.65, 7.676], [7.003, 2.709, 5.436], [5.13, 1.798, 11.712], [2.414, 5.563, 11.036], [0.353, 3.848, 6.087], [1.536, 0.612, 8.675], [5.041, 6.431, 7.154], [7.418, 9.945, 11.354], [3.737, 4.37, 6.317], [9.474, 6.425, 13.234], [5.783, 1.675, 5.746], [3.136, 2.977, 5.752], [6.292, 2.984, 9.489], [4.432, 2.27, 5.019], [1.835, 9.717, 14.628], [7.929, 3.869, 6.089], [3.585, 5.219, 9.953], [1.256, 0.366, 10.263], [6.676, 9.743, 7.703], [6.801, 7.912, 5.96], [5.627, 1.62, 7.38], [6.175, 0.134, 5.304], [2.848, 7.256, 12.85], [0.434, 5.36, 6.704], [0.163, 8.031, 6.01], [10.372, 8.582, 9.214], [0.984, 9.262, 10.185], [5.031, 5.976, 9.908], [8.518, 7.741, 13.042], [0.928, 6.899, 6.916], [2.892, 5.455, 8.494], [7.207, 5.324, 5.979], [6.015, 9.548, 10.678], [9.368, 2.435, 14.626], [9.412, 2.326, 13.054], [1.65, 5.059, 13.749], [10.34, 7.215, 16.856], [1.503, -0.319, 20.709], [10.247, 7.787, 22.719], [6.762, 8.822, 18.583], [8.478, 9.979, 18.661], [3.25, 1.098, 21.192], [8.517, 6.402, 17.206], [5.241, 2.656, 17.236], [6.751, -0.272, 22.664], [10.219, 0.611, 19.095], [10.248, 6.346, 21.195], [4.572, 8.11, 17.412], [4.334, 5.357, 13.914], [8.483, 4.973, 18.639], [4.998, 7.461, 20.905], [9.997, 6.281, 14.771], [1.328, 9.81, 18.701], [0.278, 6.654, 12.264], [4.999, 8.934, 22.294], [8.51, 4.933, 20.709], [3.249, -0.271, 22.665], [8.496, 7.459, 20.907], [3.175, 8.985, 15.954], [10.036, 8.635, 18.398], [6.816, 0.888, 18.984], [6.745, 7.787, 22.722], [4.999, 2.212, 20.902], [6.751, 4.977, 22.664], [4.999, 3.684, 22.292], [3.218, 2.08, 17.312], [9.494, 10.16, 12.935], [10.252, 4.978, 22.669], [3.249, 4.979, 22.667], [3.25, 7.789, 22.72], [8.51, -0.319, 20.709], [1.502, 4.931, 20.71], [10.251, -0.273, 22.667], [8.262, 9.843, 15.035], [10.364, 5.853, 19.012], [8.5, 2.21, 20.907], [3.195, 6.186, 18.933], [1.834, 8.178, 17.363], [8.074, 0.288, 16.84], [1.499, 7.459, 20.908], [1.231, 3.012, 17.681], [1.675, 4.817, 18.518], [3.248, 6.349, 21.194], [6.747, 6.348, 21.195], [1.5, 8.934, 22.294], [1.512, 0.293, 16.871], [6.944, 3.619, 18.782], [3.213, 0.898, 19.036], [5.004, -0.315, 20.709], [10.251, 2.537, 22.716], [8.5, 8.933, 22.294], [6.748, 2.538, 22.718], [1.502, 2.21, 20.905], [1.502, 3.683, 22.294], [6.524, 7.249, 17.243], [3.252, 2.537, 22.718], [6.726, 6.124, 19.08], [5.182, 4.538, 18.485], [6.748, 1.1, 21.193], [3.374, 3.652, 18.634], [6.67, 10.35, 14.021], [8.503, 3.683, 22.294], [4.867, 9.856, 18.623], [5.518, 5.575, 16.868], [7.212, 2.202, 17.299], [10.251, 1.096, 21.192], [5.0, 4.934, 20.708], [3.035, 3.204, 15.605], [8.815, 9.004, 11.809], [10.136, 9.029, 15.753], [9.084, 3.32, 17.636], [2.939, 7.016, 15.472], [3.228, 7.622, 18.299], [2.85, 2.938, 12.828], [0.494, 5.048, 15.14], [3.951, 0.492, 13.76], [7.93, 2.427, 15.359], [10.374, 3.544, 15.325], [10.439, 3.212, 16.895], [3.539, 1.431, 12.325], [5.172, 9.779, 13.471], [3.127, 4.047, 14.14], [3.187, 8.883, 19.248], [10.093, 0.964, 15.145], [4.675, 8.309, 14.396], [9.805, 1.103, 12.247], [0.951, 5.513, 16.668], [4.207, 0.098, 16.807]]}, "run_times": ["melt and quench of 2 cells with the learned potential PET-MAD, 64 runs (164 atoms): 3,076 to 6,267 s each on 4 vCPUs (AMD EPYC).", "r²SCAN relaxation, 128 runs (164 atoms): 103 to 547 s each on 16 vCPUs (AMD EPYC, Intel Xeon).", "HSE06 single point, 4 runs (164 atoms): 415 to 1,285 s each on 16 vCPUs (AMD EPYC, Intel Xeon)."]}